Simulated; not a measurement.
{"formula": "Zn2Si2SbAs3", "space_group": "C2", "property": "effective masses", "method": {"name": "r²SCAN without spin–orbit coupling or phonons, as the bare bands' conductivity masses, averaged over each edge's carriers at 300 K", "program": "The DFT code and BoltzTraP2 26.3.1", "known_error": "In our tests against HSE06 with spin–orbit coupling, r²SCAN's mean masses were 8% off for the electrons of 12 semiconductors and 13% off for the holes of nine, which were mostly too light."}, "notes": ["A carrier's mass is the harmonic mean over directions.", "The distance to the next band is the least at one k-point, among the states within 0.1 eV of the edge.", "A density-of-states mass gives the effective density of states at 300 K, and can lie under the conductivity mass where a band isn't parabolic.", "Spin–orbit coupling on its heavy atoms can change the masses markedly."], "caution": "The crystal's structure or ground state is in some doubt; see the notes after the results.", "values": {"electron_mass_mₑ": 0.17, "electron_masses_by_direction_mₑ": {"along b": 0.16, "at 22° from c": 0.16, "at 22° from the normal to the bc plane": 0.21}, "electron_density_of_states_mass_mₑ": 0.15, "effective_density_of_conduction_states_at_300_K_per_cm3": 1.5e+18, "conduction_bottom_at": "Γ", "distance_to_the_next_conduction_band_eV": 0.64, "hole_mass_mₑ": 0.32, "hole_masses_by_direction_mₑ": {"at 28° from the normal to the ab plane": 0.21, "along b": 0.34, "at 28° from a": 0.53}, "hole_density_of_states_mass_mₑ": 0.4, "effective_density_of_valence_states_at_300_K_per_cm3": 6.3e+18, "valence_top_at": "Γ", "distance_to_the_next_valence_band_eV": 0.04}, "structure": {"cell": {"a": 12.499, "b": 5.71, "c": 5.738, "beta": 116.67}, "sites": [["Zn", "4c", 0.1306, 0, 0.8673], ["Si", "4c", 0.1291, 0.5257, 0.3907], ["Sb", "2a", 0, 0.2703, 0], ["As", "2b", 0, 0.7552, 0.5], ["As", "4c", 0.2499, 0.2658, 0.7359]], "relaxed_in": "r²SCAN", "starting_structure": "a calculated one, made by putting other elements into a structure from the Materials Project or the Crystallography Open Database and relaxing it with the learned potential PET-OMat"}, "ground_state": {"method": "r²SCAN", "program": "dft", "energy_above_hull_meV_per_atom": 32, "magnetic_order": "none"}, "notes_on_the_results": {"notes": ["The remaining notes are on the crystal's structure and ground state.", "Without spin–orbit coupling, a narrow gap in r²SCAN of a compound of Sb, Te, Hg or Tl can be too wide as well as too narrow."]}, "run_times": {"this_property": ["r²SCAN single point with band energies (8 atoms, 48 k-points, bands at 86 k-points): 24 s on 4 vCPUs (Intel Xeon).", "r²SCAN single point with band energies, 4 runs (8 atoms, 48 k-points): from 12 s (bands at 261 k-points) to 43 s (bands at 320 k-points) on 16 vCPUs, summing to 83 s.", "BoltzTraP2, band interpolation and Boltzmann transport (8 atoms, 6 bands, 603 irreducible k-points): 7 s on 4 vCPUs (AMD EPYC).", "Together these used 24 vCPU-minutes."]}}